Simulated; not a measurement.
{"what": "Modifying a surface, as before an etch: added F, on a monolayer of MoS₂", "coverage": "2 F atoms in the cell, which is 1.4 per nm², or 1/8 for each (1×1) cell of the unreconstructed face", "series": "The coverage changes, through 2, 4, 8, 12 and 16 in the cell.", "method": "Plane-wave PAW DFT in our DFT code, with a smooth cutoff centred on 570 eV, a Γ-centred 3×3 mesh, a dipole correction, and Gaussian smearing of 0.02 eV, extrapolated to zero. Slabs and gases were relaxed in r²SCAN+rVV10. RPBE, rev-vdW-DF2 and HSE06 are single points on the r²SCAN+rVV10 structures and lattice, and of those only rev-vdW-DF2 has dispersion. The cell keeps the untreated lattice, so a modified layer can be strained. Energies have no zero-point, thermal or spin–orbit terms, and none is a barrier. Each slab's energy had a search for lower electronic states, spin-polarised ones included (a lighter one in HSE06). Each gas is the lowest of a few shapes, in each functional's own lowest spin, which needn't be the measured ground state.", "starting_surface": "Mo₁₆S₃₂, over 139.5 Å². The sheet has the bulk crystal's lattice, and its lowest plane of atoms is held.", "search": "Basin hopping with short anneals, on the learned potentials PET-MAD-XS and PET-MAD-S (1.6), which have no spin, tried 6,848 structures, with the added atoms on the surface, in its bonds and beneath it. The lowest structures at a neighbouring coverage (after a further search) and with other added elements were also tried here, first on a learned potential. The surface's own atoms could move, but none was added or lost. A structure didn't count if a molecule had come off, if two like added atoms had bonded, if one lay among the held atoms, or if it stood over 6 Å above the starting top. DFT calculated 8 of them and relaxed 6, with PET-MAD-S choosing the optimiser's steps. DFT ranked them without spin, apart from the few that had a search for lower states, and then tried 2 of the others again with spin. The lowest in this cell needn't be the real surface's form, nor one that it can reach.", "known_errors": "This surface's values haven't been checked against measurements. On elemental metals, r²SCAN+rVV10 overbound 14 measured adatoms by a mean 12% of their bonds (0.41 eV), and RPBE erred by 5%. Against nine measured enthalpies of reactions among main-group gases, the bare electronic energies were off by a mean 2% (0.16 eV) in r²SCAN+rVV10, 8% in RPBE, 5% in rev-vdW-DF2 and 2% in HSE06. Against four of tungsten's fluorides, which also lack spin–orbit coupling, r²SCAN+rVV10 overbound by a mean 7% (0.9 eV). Removal energies haven't been checked against measurements, and aren't etch rates. They can jump by several eV between coverages, with how well the hole heals. Of about 1,600 whose remaining atoms another calculation also reached, a fifth were over 10% lower with the rest in its lowest known form. RPBE's removal energies can be far below the others'. In one test each on Si, TiN and HfO₂, relaxing the slabs in RPBE at its own volume raised them by 1, 5 and 19% (up to 0.65 eV), which closed under a fifth of that difference. A second search, twice as hard and from another seed, ended over 0.05 eV a cell above or below the first in 3 of 78 plain overlayers, and in 33 of 76 rebuilt layers. Those 33 differed by a median 3% of the mean reaction energy (0.04 eV), and four by over 10%. On the same structures and one k-point, VASP differed from our DFT code by a mean 0.7% in both 173 reaction energies (0.01 eV) and 100 removal energies (0.03 eV).", "lowest_structure_in_r²SCAN+rVV10": "The added atoms lie on the surface, and break none of its back bonds.", "reaction_energies_eV (negative is downhill)": [{"reaction": "1/2 F₂(g) → F(surface)", "mean_from_the_starting_surface": {"r²SCAN+rVV10": -0.94, "RPBE": -0.54, "rev-vdW-DF2": -0.88, "HSE06": -0.72}, "methods_on_its_sign": "they agree"}, {"reaction": "F(g) → F(surface)", "mean_from_the_starting_surface": {"r²SCAN+rVV10": -1.8, "RPBE": -1.52, "rev-vdW-DF2": -2.06, "HSE06": -1.49}, "methods_on_its_sign": "they agree"}, {"reaction": "HF(g) → F(surface) + 1/2 H₂(g)", "mean_from_the_starting_surface": {"r²SCAN+rVV10": 1.87, "RPBE": 2.15, "rev-vdW-DF2": 1.83, "HSE06": 2.19}, "methods_on_its_sign": "they agree"}], "taking_off_an_atom": {"about": "The energy to take one atom of the surface into the gas, alone or with ligands from within 5 Å. PET-MAD-S ranked up to 12 unlike atoms that have enough within that reach, mostly with only their own and the nearest others, and DFT relaxed what the easiest of those left behind. That had no further search, so each value is an upper bound on its reaction's energy in this cell. A lone atom was taken from a modified site. Bonds and moves are net changes, since a like atom can drop into the hole. Only these products were tried.", "from_this_surface": [{"leaves_as": "SF₂(g)", "its_unpaired_electrons_in_r²SCAN+rVV10": 0, "energy_eV": {"r²SCAN+rVV10": 1.93, "RPBE": 0.52, "rev-vdW-DF2": 1.73, "HSE06": 1.32}, "methods_on_the_sign": "they agree", "bonds_cut": {"Mo–S": 3}, "its_ligands": "It had 2 of its 2 ligands already. For this product no atom was tried with its neighbours' ligands, which could cost less.", "atoms_tried": 1, "largest_move_of_the_rest_Å": 0.12}], "from_the_starting_surface": [{"leaves_as": "S(g)", "its_unpaired_electrons_in_r²SCAN+rVV10": 2, "energy_eV": {"r²SCAN+rVV10": 6.11, "RPBE": 5.17, "rev-vdW-DF2": 6.06, "HSE06": 5.93}, "methods_on_the_sign": "they agree", "bonds_cut": {"Mo–S": 3}, "atoms_tried": 1, "largest_move_of_the_rest_Å": 0.07}]}, "the_modified_layer": {"about": "All in r²SCAN+rVV10, as means over each group. For the surface's own atoms, two numbers are the values before and after the modification. Bonds are judged by distance. A back bond joins two of the starting surface's atoms, other than H and terminal groups, and counts as broken once it's 25% longer or another atom has gone into it. ICOHP (more negative for a stronger covalent bond, and not a bond energy) and the bond order ICOBI come from our DFT code's own, still provisional projection, and compare only between bonds of the same elements. Bader's charges are left out where their basins are in doubt. Löwdin's depend on the projection, and show only trends.", "added_atoms": [{"atoms": "2 F, bonded to 1 S", "height_over_those_Å": 1.32, "Bader_charge_e": -0.62, "Löwdin_charge_e": -0.41, "F–S": {"length_Å": 1.699, "range_Å": [1.67, 1.73], "ICOHP_eV": -5.49, "ICOBI": 0.5}}], "lowest_and_highest_added_atom_over_the_starting_top_Å": [1.32, 1.38], "mean_distance_to_the_nearest_like_added_atom_Å": {"F": 2.13}, "the_surface's_atoms": [{"atoms": "1 S, bonded to 2 F of the added atoms", "rise_Å": 0.03, "Bader_charge_e": [-0.66, 0.47], "change_of_Löwdin_charge_e": 0.99, "back_bonds_an_atom": {"before": 3.0, "kept": 3.0}, "kept_back_bonds": {"to": "Mo", "length_Å": [2.403, 2.423], "ICOHP_eV": [-3.46, -3.31], "ICOBI": [0.652, 0.564]}}], "broken_back_bonds_in_the_cell": 0}, "levels_eV": {"about": "The edges are the highest filled and lowest empty levels on the mesh, from the vacuum over the top face.", "edges": {"r²SCAN+rVV10": {"before": {"whole_slab": [-6.16, -4.4]}, "after": {"whole_slab": [-6.38, -4.8]}}, "HSE06": {"before": {"whole_slab": [-6.38, -4.23]}, "after": {"whole_slab": [-6.59, -4.55]}}}, "rise_of_the_vacuum_level_over_the_held_atoms'_potential": {"r²SCAN+rVV10": 0.22, "RPBE": 0.21, "rev-vdW-DF2": 0.22, "HSE06": 0.24}}, "other_structures": {"others_that_r²SCAN+rVV10_relaxed_to_within_0.01_to_0.2_eV_a_cell": 2}, "structure": {"about": "Relaxed in r²SCAN+rVV10, in Cartesian Å, and without its 0 deepest atoms.", "cell": [[12.693, 0.0, 0.0], [-6.346, 10.992, 0.0], [0.0, 0.0, 23.0]], "added": ["F -2.38 6.95 6.50", "F -0.59 5.80 6.44"], "others": ["S -1.56 6.40 5.15", "S 9.51 3.66 5.13", "S 0.00 9.18 5.13", "S 6.35 3.67 5.12", "S 7.93 0.92 5.12", "S 3.18 3.66 5.12", "S 4.76 0.92 5.12", "S 3.18 9.16 5.12", "S 4.76 6.41 5.12", "S 11.11 0.91 5.12", "S 6.35 9.16 5.11", "S 1.59 0.91 5.11", "S 7.91 6.42 5.11", "S 1.64 6.42 5.11", "S -3.19 9.19 5.10", "S 0.02 3.61 5.10", "Mo 0.01 7.33 3.59", "Mo -1.58 4.57 3.59", "Mo 7.93 4.58 3.57", "Mo 1.58 10.08 3.57", "Mo 9.52 1.84 3.56", "Mo 6.35 1.83 3.56", "Mo 4.76 4.58 3.56", "Mo -1.59 10.08 3.56", "Mo 1.59 4.58 3.56", "Mo 4.76 10.08 3.56", "Mo 3.17 1.83 3.56", "Mo 6.34 7.33 3.56", "Mo -3.19 7.34 3.56", "Mo 3.18 7.33 3.56", "Mo -4.76 10.08 3.55", "Mo 0.00 1.82 3.55", "S 7.93 6.41 2.01", "S 7.93 0.92 2.01", "S 6.35 3.67 2.01", "S 4.76 6.41 2.01", "S 9.52 3.67 2.01", "S -1.59 6.41 2.01", "S 0.00 9.16 2.01", "S 3.17 9.16 2.01", "S 1.59 6.41 2.01", "S -3.17 9.16 2.01", "S 6.35 9.16 2.01", "S 3.17 3.67 2.01", "S 4.76 0.92 2.01", "S 11.10 0.92 2.01", "S 0.00 3.67 2.01", "S 1.59 0.92 2.00"]}, "run_times": ["r²SCAN+rVV10 relaxation of the starting surface in our DFT code, with other functionals' single points (48 atoms): 445 s on 16 vCPUs (AMD EPYC).", "r²SCAN+rVV10 relaxations of a gas in our DFT code, with other functionals' single points, 6 runs (1 to 3 atoms): 29 to 1,851 s each on 8 vCPUs (AMD EPYC).", "relaxations with the treatment undone, on the learned potential PET-MAD-S (1.6): 24 s on 16 vCPUs (Intel Xeon).", "r²SCAN+rVV10 relaxations of the surfaces that products leave behind, in our DFT code, with other functionals' single points, 2 runs (47 atoms): 593 to 845 s each on 16 vCPUs (AMD EPYC).", "HSE06 single points in our DFT code, from r²SCAN+rVV10's states (47 atoms): 60 s on one H100.", "basin hopping on the learned potentials PET-MAD-XS and PET-MAD-S (1.6), 3 runs (50 atoms): 465 to 997 s each on 16 vCPUs (AMD EPYC, Intel Xeon).", "r²SCAN+rVV10 relaxations of a coverage's candidates in our DFT code, with other functionals' single points, 2 runs (50 atoms): 841 to 3,336 s each on 16 vCPUs (AMD EPYC).", "relaxations with a learned potential, and not DFT, 2 runs (50 atoms): 1 to 2 s each on one shared H100.", "HSE06 single points in our DFT code, from r²SCAN+rVV10's states (47 atoms): 61 s on one H200."]}